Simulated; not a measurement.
{"formula": "Ti6CoRh5", "space_group": "Cmmm", "property": "electric field gradients and quadrupole couplings", "method": {"name": "r²SCAN", "program": "dft", "known_error": "In our tests on 74 crystals, none a known magnet or with a U, 83 quadrupole couplings lay typically 10% from the measured ones, but small ones can be far off, and in four salts with nearly degenerate d orbitals Fe's Mössbauer splittings were mostly 1.6 to 3 times too large."}, "notes": ["The gradients are for atoms at rest. Vzz is the tensor's principal value of largest size. A coupling is the size of eQVzz/h, for the isotope's tabulated quadrupole moment Q (Stone, IAEA, INDC(NDS)-0833, 2021). A site's number counts its element's sites in the structure's order.", "The gradients are those of the magnetic state, whose order, uneven filling of the orbitals or slight distortion can give a site a gradient or an asymmetry that the structure's symmetry forbids. Where it makes a site's atoms differ, the largest is given. An NQR line leaves out the hyperfine field of that order, which would split it.", "The remaining notes are on the crystal's structure and ground state.", "r²SCAN puts the magnetic metals Cr, Fe and Co too low in energy beside many of their compounds, so one that has been made can seem unstable, most of all where that element is among its competing phases.", "r²SCAN can give a metal moments that are too large, or that the real one lacks, and can choose the wrong order."], "caution": "Some of these results are doubtful; see the notes after them.", "structure": {"cell": {"a": 4.236, "b": 12.732, "c": 6.467}, "sites": [["Ti", "4k", 0, 0, 0.2427], ["Ti", "8n", 0, 0.3353, 0.2474], ["Co", "2b", 0.5, 0, 0], ["Rh", "2c", 0.5, 0, 0.5], ["Rh", "4i", 0, 0.1665, 0], ["Rh", "4j", 0, 0.1671, 0.5]], "relaxed_in": "r²SCAN", "starting_structure": "a calculated one from the Alexandria database"}, "values": {"sites": {"Ti1": {"Vzz_1e21_V_per_m2": 0.29, "asymmetry": 0.08, "isotope": "49Ti", "quadrupole_coupling_size_MHz": 1.72, "highest_NQR_line_MHz": 0.368}, "Ti2": {"Vzz_1e21_V_per_m2": -0.41, "asymmetry": 0.39, "isotope": "49Ti", "quadrupole_coupling_size_MHz": 2.47, "highest_NQR_line_MHz": 0.52}, "Co": {"Vzz_1e21_V_per_m2": 2.27, "asymmetry": 0.06, "Vzz_axis": "along c", "isotope": "59Co", "quadrupole_coupling_size_MHz": 23.1, "highest_NQR_line_MHz": 4.94}, "Rh1": {"Vzz_1e21_V_per_m2": -0.84, "asymmetry": 0.64}, "Rh2": {"Vzz_1e21_V_per_m2": 2.74, "asymmetry": 0.21}, "Rh3": {"Vzz_1e21_V_per_m2": 1.66, "asymmetry": 0.41}}}, "ground_state": {"method": "r²SCAN", "program": "dft", "energy_above_hull_meV_per_atom": 25, "magnetic_order": "antiferromagnetic"}, "notes_on_the_results": {"notes": ["By Löwdin's projections, Co's d orbitals hold 7.77 electrons, and dxy + dx²−y² − (dxz + dyz)/2 − dz² is +0.01, with z along the axis of Vzz. These counts move charge from anions to cations, so they compare only between sites with like neighbours, and to about 0.03 electron. A positive imbalance makes Vzz more positive, but uneven p orbitals, which aren't counted, often outweigh it.", "At Ti1, Ti2, Rh1, Rh2 and Rh3, a coarser mesh of k-points may change the gradient by up to a quarter, or by 0.04 × 10²¹ V/m² where it is small."]}, "run_times": {"this_property": ["r²SCAN single point with electric field gradients, 2 runs (24 atoms, spin-polarised): 1.7 min (270 k-points) and 3.2 min (576 k-points) on 16 vCPUs.", "r²SCAN single point (24 atoms, 270 k-points, spin-polarised): 2.1 min on 16 vCPUs (AMD EPYC).", "Together these used 1.9 vCPU-hours."]}}